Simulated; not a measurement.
{"formula": "Sr4Rh9Ga5", "space_group": "R-3m", "property": "electric field gradients and quadrupole couplings", "method": {"name": "r²SCAN", "program": "dft", "known_error": "In our tests on 74 crystals, 83 quadrupole couplings of various elements lay typically 10% from the measured ones, and within 25% four times in five, though small ones can be far off."}, "notes": ["The gradients are for atoms at rest. Vzz is the tensor's principal value of largest size. A coupling is the size of eQVzz/h, for the isotope's tabulated quadrupole moment Q (Stone, IAEA, INDC(NDS)-0833, 2021). A site's number counts its element's sites in the structure's order."], "caution": "Some of these results are doubtful; see the notes after them.", "structure": {"cell": {"a": 5.673, "c": 35.112}, "sites": [["Sr", "6c", 0, 0, 0.3533], ["Sr", "6c", 0, 0, 0.4497], ["Rh", "9d", 0.5, 0, 0.5], ["Rh", "18h", 0.1662, 0.8338, 0.9417], ["Ga", "3a", 0, 0, 0], ["Ga", "6c", 0, 0, 0.1118], ["Ga", "6c", 0, 0, 0.2215]], "relaxed_in": "r²SCAN", "starting_structure": "a guess, made by putting other elements into another crystal's structure, and relaxing or resizing it with learned potentials"}, "values": {"sites": {"Sr1": {"Vzz_1e21_V_per_m2": 2.11, "asymmetry": 0.0, "isotope": "87Sr", "quadrupole_coupling_size_MHz": 15.5, "highest_NQR_line_MHz": 2.59}, "Sr2": {"Vzz_1e21_V_per_m2": 5.9, "asymmetry": 0.0, "isotope": "87Sr", "quadrupole_coupling_size_MHz": 43.5, "highest_NQR_line_MHz": 7.25}, "Rh1": {"Vzz_1e21_V_per_m2": -6.46, "asymmetry": 0.32}, "Rh2": {"Vzz_1e21_V_per_m2": -8.79, "asymmetry": 0.3}, "Ga1": {"Vzz_1e21_V_per_m2": -7.71, "asymmetry": 0.0, "Vzz_axis": "along c", "isotope": "69Ga", "quadrupole_coupling_size_MHz": 31.9, "highest_NQR_line_MHz": 15.9}, "Ga2": {"Vzz_1e21_V_per_m2": -9.16, "asymmetry": 0.0, "Vzz_axis": "along c", "isotope": "69Ga", "quadrupole_coupling_size_MHz": 37.9, "highest_NQR_line_MHz": 18.9}, "Ga3": {"Vzz_1e21_V_per_m2": -9.48, "asymmetry": 0.0, "Vzz_axis": "along c", "isotope": "69Ga", "quadrupole_coupling_size_MHz": 39.2, "highest_NQR_line_MHz": 19.6}}}, "ground_state": {"method": "r²SCAN", "program": "dft", "energy_above_hull_meV_per_atom": 0, "magnetic_order": "none"}, "notes_on_the_results": {"notes": ["By Löwdin's projections, Ga1's p orbital along the axis of Vzz holds 0.81 electrons, and the two across it 0.69 each on average; Ga2's p orbital along the axis of Vzz holds 0.78 electrons, and the two across it 0.64 each on average; Ga3's p orbital along the axis of Vzz holds 0.84 electrons, and the two across it 0.66 each on average. These counts move charge from anions to cations, so they compare only between sites with like neighbours, and to about 0.03 electron. In our tests an imbalance of under 0.2 electron followed the gradient poorly.", "At Sr1, Sr2, Rh1 and Rh2, a coarser mesh of k-points may change the gradient by up to a quarter, or by 0.04 × 10²¹ V/m² where it is small."]}, "run_times": {"this_property": ["r²SCAN single point with electric field gradients, 2 runs (18 atoms): 21 s (338 k-points) and 46 s (722 k-points) on 16 vCPUs (Intel Xeon).", "r²SCAN single point (18 atoms, 338 k-points): 32 s on 16 vCPUs (Intel Xeon).", "Together these used 26 vCPU-minutes."]}}